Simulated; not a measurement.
{"formula": "C13H8Br3CuN2O", "space_group": "Pc", "property": "electric field gradients and quadrupole couplings", "method": {"name": "r²SCAN+rVV10", "program": "dft", "known_error": "In our tests on 74 crystals, 83 quadrupole couplings of various elements lay typically 10% from the measured ones, and within 25% four times in five, though small ones can be far off."}, "notes": ["The gradients are for atoms at rest. Vzz is the tensor's principal value of largest size. A coupling is the size of eQVzz/h, for the isotope's tabulated quadrupole moment Q (Stone, IAEA, INDC(NDS)-0833, 2021). A site's number counts its element's sites in the structure's order.", "Our tests had no ²H, and no ¹⁴N in a molecule. Where water or a CH₃, NH₃ or NH₄ group turns, a measured coupling is an average, and can be far smaller.", "The remaining notes are on the crystal's structure and ground state.", "r²SCAN binds monovalent Cu in halides too weakly against divalent Cu and the metal, by 0.3 to 0.5 eV for each Cu atom in our tests against measurement. So it makes the real CuCl, CuBr and CuI unstable, and halides with less Cu too stable.", "r²SCAN+rVV10 puts Cu's and Ag's filled d levels too high, so such a compound's gap is typically 0.6 to 1.1 eV too narrow, and can close."], "caution": "Some of these results are doubtful; see the notes after them.", "structure": {"cell": {"a": 3.948, "b": 14.382, "c": 12.097, "beta": 102.14}, "sites": [["N", "2a", 0, 0.0359, 0], ["N", "2a", 0.0917, 0.3309, 0.3016], ["H", "2a", 0.1388, 0.4272, 0.5808], ["H", "2a", 0.4878, 0.3208, -0.0063], ["H", "2a", 0.5716, 0.3432, 0.7252], ["H", "2a", 0.5969, 0.4326, 0.464], ["H", "2a", 0.7632, 0.1588, 0.299], ["H", "2a", 0.8035, 0.4126, 0.9116], ["H", "2a", 0.876, 0.0411, 0.9184], ["H", "2a", 0.9824, 0.0247, 0.5406], ["Cu", "2a", 0.1579, 0.2551, 0.4352], ["C", "2a", 0.14, 0.4565, 0.1943], ["C", "2a", 0.2095, 0.1046, 0.0489], ["C", "2a", 0.2407, 0.4574, 0.6631], ["C", "2a", 0.2583, 0.4165, 0.3001], ["C", "2a", 0.2529, 0.1881, 0.9921], ["C", "2a", 0.401, 0.099, 0.1616], ["C", "2a", 0.4805, 0.4109, 0.7452], ["C", "2a", 0.467, 0.2585, 0.0416], ["C", "2a", 0.4984, 0.4633, 0.3817], ["C", "2a", 0.6084, 0.4502, 0.8517], ["C", "2a", 0.621, 0.1678, 0.2125], ["C", "2a", 0.6584, 0.2493, 0.1527], ["C", "2a", 0.8887, 0.3226, 0.2006], ["O", "2a", 0.9072, 0.3967, 0.1316], ["Br", "2a", 0.0097, 0.2035, 0.8405], ["Br", "2a", 0.3415, 0.01, 0.7432], ["Br", "2a", 0.7243, 0.2088, 0.5345]], "relaxed_in": "r²SCAN+rVV10", "starting_structure": "a measured one from the Crystallography Open Database"}, "values": {"sites": {"N1": {"Vzz_1e21_V_per_m2": -8.23, "asymmetry": 0.28, "isotope": "14N", "quadrupole_coupling_size_MHz": 4.07, "highest_NQR_line_MHz": 3.34}, "N2": {"Vzz_1e21_V_per_m2": 4.27, "asymmetry": 0.91, "isotope": "14N", "quadrupole_coupling_size_MHz": 2.11, "highest_NQR_line_MHz": 2.06}, "H1": {"Vzz_1e21_V_per_m2": 2.9, "asymmetry": 0.07, "isotope": "2H", "quadrupole_coupling_size_MHz": 0.2, "highest_NQR_line_MHz": 0.154}, "H2": {"Vzz_1e21_V_per_m2": 2.86, "asymmetry": 0.07, "isotope": "2H", "quadrupole_coupling_size_MHz": 0.198, "highest_NQR_line_MHz": 0.152}, "H3": {"Vzz_1e21_V_per_m2": 2.88, "asymmetry": 0.07, "isotope": "2H", "quadrupole_coupling_size_MHz": 0.199, "highest_NQR_line_MHz": 0.153}, "H4": {"Vzz_1e21_V_per_m2": 2.88, "asymmetry": 0.06, "isotope": "2H", "quadrupole_coupling_size_MHz": 0.199, "highest_NQR_line_MHz": 0.153}, "H5": {"Vzz_1e21_V_per_m2": 2.8, "asymmetry": 0.09, "isotope": "2H", "quadrupole_coupling_size_MHz": 0.194, "highest_NQR_line_MHz": 0.149}, "H6": {"Vzz_1e21_V_per_m2": 2.88, "asymmetry": 0.06, "isotope": "2H", "quadrupole_coupling_size_MHz": 0.199, "highest_NQR_line_MHz": 0.152}, "H7": {"Vzz_1e21_V_per_m2": 3.66, "asymmetry": 0.18, "isotope": "2H", "quadrupole_coupling_size_MHz": 0.253, "highest_NQR_line_MHz": 0.201}, "H8": {"Vzz_1e21_V_per_m2": 3.59, "asymmetry": 0.18, "isotope": "2H", "quadrupole_coupling_size_MHz": 0.248, "highest_NQR_line_MHz": 0.198}, "Cu": {"Vzz_1e21_V_per_m2": 12.8, "asymmetry": 0.36, "Vzz_axis": "at 87° to its shortest bond (to N)", "isotope": "63Cu", "quadrupole_coupling_size_MHz": 67.8, "highest_NQR_line_MHz": 34.6}, "C1": {"Vzz_1e21_V_per_m2": -3.6, "asymmetry": 0.76}, "C2": {"Vzz_1e21_V_per_m2": 2.09, "asymmetry": 0.84}, "C3": {"Vzz_1e21_V_per_m2": 2.13, "asymmetry": 0.35}, "C4": {"Vzz_1e21_V_per_m2": -2.43, "asymmetry": 0.04}, "C5": {"Vzz_1e21_V_per_m2": 3.13, "asymmetry": 0.6}, "C6": {"Vzz_1e21_V_per_m2": 3.07, "asymmetry": 0.59}, "C7": {"Vzz_1e21_V_per_m2": 2.91, "asymmetry": 0.12}, "C8": {"Vzz_1e21_V_per_m2": 2.66, "asymmetry": 0.2}, "C9": {"Vzz_1e21_V_per_m2": 2.38, "asymmetry": 0.27}, "C10": {"Vzz_1e21_V_per_m2": 2.62, "asymmetry": 0.05}, "C11": {"Vzz_1e21_V_per_m2": 2.59, "asymmetry": 0.18}, "C12": {"Vzz_1e21_V_per_m2": -1.16, "asymmetry": 0.49}, "C13": {"Vzz_1e21_V_per_m2": -3.01, "asymmetry": 0.56}, "O": {"Vzz_1e21_V_per_m2": 14.3, "asymmetry": 0.34, "isotope": "17O", "quadrupole_coupling_size_MHz": 8.82, "highest_NQR_line_MHz": 2.59}, "Br1": {"Vzz_1e21_V_per_m2": 75.2, "asymmetry": 0.09, "isotope": "79Br", "quadrupole_coupling_size_MHz": 561, "highest_NQR_line_MHz": 281}, "Br2": {"Vzz_1e21_V_per_m2": 74.6, "asymmetry": 0.05, "isotope": "79Br", "quadrupole_coupling_size_MHz": 557, "highest_NQR_line_MHz": 279}, "Br3": {"Vzz_1e21_V_per_m2": 15.1, "asymmetry": 0.71, "isotope": "79Br", "quadrupole_coupling_size_MHz": 113, "highest_NQR_line_MHz": 60.9}}}, "ground_state": {"method": "r²SCAN+rVV10", "program": "dft", "energy_above_hull_meV_per_atom": 287, "magnetic_order": "none"}, "notes_on_the_results": {"notes": ["By Löwdin's projections, Cu's d orbitals hold 9.82 electrons, and dxy + dx²−y² − (dxz + dyz)/2 − dz² is −0.02, with z along the axis of Vzz. These counts move charge from anions to cations, so they compare only between sites with like neighbours, and to about 0.03 electron. A positive imbalance makes Vzz more positive, but uneven p orbitals, which aren't counted, often outweigh it.", "Where the asymmetry is near 1, Vzz's sign and axis say little."]}, "run_times": {"this_property": ["r²SCAN+rVV10 single point with electric field gradients (56 atoms, 64 k-points): 57 s on 16 vCPUs (AMD EPYC).", "r²SCAN+rVV10 single point (56 atoms, 64 k-points): 63 s on 16 vCPUs (AMD EPYC).", "Together these used 32 vCPU-minutes."]}}